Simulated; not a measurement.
{"formula": "Y3Co4B4N3", "space_group": "I4/mmm", "property": "orbital make-up of the electronic states", "method": {"name": "r²SCAN, with Löwdin's projections of the states", "program": "our DFT code", "known_error": "In our tests on 61 crystals, our DFT code and VASP agreed within 0.05 eV on a centre and 1 point on a share nine times in ten, but another choice of orbitals often changes a share by 10 to 60% of itself, and typically moves a centre by 0.1 eV, or by 0.3 for an early metal's d and 0.7 for a metal's p."}, "notes": ["Our DFT code projects the states on free atoms' orbitals, made orthogonal by Löwdin's method, and our own script averages over energy, so counts and shares are approximate.", "A shell's centre is the mean energy of the middle 80% of its filled states, over all its element's atoms, and its marks are the means around their 10% and 90% points. Its count includes its share of the bonds, so a formally empty shell has one too.", "What a shell has below the lowest energy that is counted, as in the 2s bands of N, O and F, is left out, so its count can be short.", "Energies are from the Fermi level, and states are counted down to −12 eV. A shell may have gaps between its marks, so its centre is a mean and needn't be a level. Weight in a distant band can pull a mark far out, and the centre too.", "Densities of states are of both spins, and are converged to about 5%, except beside narrow peaks and in dips. Those at the Fermi level are averaged over about 0.1 eV, so beside a steep edge they take in its tail.", "The rest of the states lies in shells that aren't named, such as most elements' outer s, or in no orbital, as between the atoms. Most metals' empty p shells aren't projected on, so their neighbours' counts and shares take in part of that weight.", "The d shell of Y is wide enough to take in part of the neighbours' states, so its weight in the filled states and at the Fermi level can be too high."], "values": {"filled_shells": {"Y 4d": {"electrons_per_atom": 1.7, "centre_eV": -3.79, "lower_mark_eV": -7.6, "upper_mark_eV": -1.1}, "Co 3d": {"electrons_per_atom": 7.9, "centre_eV": -1.82, "lower_mark_eV": -4.2, "upper_mark_eV": -0.5}, "B 2p": {"electrons_per_atom": 2.3, "centre_eV": -4.32, "lower_mark_eV": -7.0, "upper_mark_eV": -1.2}, "N 2p": {"electrons_per_atom": 4.1, "centre_eV": -4.79, "lower_mark_eV": -8.4, "upper_mark_eV": -1.7}}, "states_at_the_fermi_level_per_eV_per_atom": 0.22, "mean_states_per_eV_per_atom_in_ranges_from_the_fermi_level": {"−1.5 to 0 eV": 0.8, "−0.3 to 0 eV": 0.34, "0 to 0.3 eV": 0.15, "0 to 1.5 eV": 0.33}, "shares_at_the_fermi_level_percent": {"Co 3d": 77, "Y 4d": 14, "B 2p": 5, "N 2p": 2, "the rest": 2}, "states_at_the_fermi_level_per_eV_per_atom_of_its_element": {"Y 4d": 0.14, "Co 3d": 0.59, "B 2p": 0.04, "N 2p": 0.021}}, "structure": {"cell": {"a": 3.466, "c": 25.137}, "sites": [["Y", "2a", 0, 0, 0], ["Y", "4e", 0, 0, 0.3001], ["Co", "8g", 0, 0.5, 0.1017], ["B", "4e", 0, 0, 0.1457], ["B", "4e", 0, 0, 0.4405], ["N", "2b", 0, 0, 0.5], ["N", "4e", 0, 0, 0.2061]], "relaxed_in": "r²SCAN", "starting_structure": "a calculated one, made by putting other elements into a structure from the Materials Project or the Crystallography Open Database and relaxing it with the learned potential PET-OMat"}, "ground_state": {"method": "r²SCAN", "program": "our DFT code", "energy_above_hull_meV_per_atom": 34, "magnetic_order": "none"}, "notes_on_the_results": {"notes": ["Within 1.5 eV of the Fermi level the density of states, per eV and atom and averaged over about 0.1 eV, is highest (1.15) at −1.30 eV. It stays above half of that from −2.68 to −0.28 eV, which reaches beyond those 1.5 eV. Within 1.5 eV of the Fermi level it is lowest (0.13) at +0.25 eV."]}, "run_times": {"this_property": ["Our DFT code, r²SCAN single point with density of states (14 atoms, 10×10×10 k-mesh, 19×19×19 k-mesh for the density of states): 39 s on 16 vCPUs (AMD EPYC)."]}}